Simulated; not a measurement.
{"formula": "BaBi2O6", "space_group": "P-31m", "property": "infrared spectrum", "method": {"name": "r²SCAN, from the harmonic vibrations at Γ and the Born charges", "program": "dft", "known_error": "In our tests of r²SCAN on 200 measured infrared and Raman lines of 41 crystals, half of the frequencies were within 1.6% and nine in ten within 7%, soft ones worst, but no intensity was compared with a measurement."}, "notes": ["By symmetry, the optical modes are 2A1g + 4Eg, seen in Raman spectra alone; 3A2u + 4Eu, seen in infrared spectra alone; and A1u + 2A2g, seen in neither.", "The lines are at their harmonic, transverse frequencies. Stability away from Γ wasn't calculated. Only some are described one by one, mostly the strongest. Intensities are areas, averaged over directions and for a mole of the formula as it's written. A relative one has the largest as 100, and is null where symmetry forbids the line. Brackets give the direction of the field that is absorbed. Only the main shares of the kinetic energy are given. A line with no motion named may still stretch bonds.", "The values leave out spin–orbit coupling.", "The remaining notes are on the crystal's structure and ground state.", "The gap in r²SCAN is typically 20 to 30% too narrow, by our tests."], "caution": "The crystal's structure or ground state is in some doubt; see the notes after the results.", "structure": {"cell": {"a": 5.606, "c": 5.781}, "sites": [["Ba", "1a", 0, 0, 0], ["Bi", "2d", "1/3", "2/3", 0.5], ["O", "6k", 0.3804, 0, 0.295]], "relaxed_in": "r²SCAN", "starting_structure": "a calculated one, made by putting other elements into a structure from the Materials Project or the Crystallography Open Database and relaxing it with the learned potential PET-OMat"}, "values": {"infrared_active_lines": 7, "strongest_line_cm-1": 434, "its_intensity_km_per_mol": 2965, "total_intensity_km_per_mol": 5366, "highest_polar_longitudinal_frequency_cm-1": 572, "lines": [{"frequency_cm-1": 86, "symmetry": "Eu (⊥ c)", "relative_intensity": 4, "raman_active": false, "kinetic_energy": "Ba 79%, Bi 17%"}, {"frequency_cm-1": 98, "symmetry": "A2u (∥ c)", "relative_intensity": 4, "raman_active": false, "kinetic_energy": "Ba 69%, O 21%"}, {"frequency_cm-1": 233, "symmetry": "Eu (⊥ c)", "relative_intensity": 42, "raman_active": false, "kinetic_energy": "O 90%"}, {"frequency_cm-1": 434, "symmetry": "Eu (⊥ c)", "relative_intensity": 100, "raman_active": false, "kinetic_energy": "O 91%", "motion": "stretches Bi–O"}, {"frequency_cm-1": 470, "symmetry": "Eu (⊥ c)", "relative_intensity": 3, "raman_active": false, "kinetic_energy": "O 100%", "motion": "stretches Bi–O"}, {"frequency_cm-1": 483, "symmetry": "A2u (∥ c)", "relative_intensity": 29, "raman_active": false, "kinetic_energy": "O 83%, Bi 17%", "motion": "stretches Bi–O"}, {"frequency_cm-1": 574, "symmetry": "A1g", "relative_intensity": null, "raman_active": true, "kinetic_energy": "O 100%", "motion": "stretches Bi–O"}], "all_absorbing_lines_cm-1": [86, 98, 204, 233, 434, 470, 483], "their_relative_intensities": [4, 4, 0, 42, 100, 3, 29]}, "ground_state": {"method": "r²SCAN", "program": "dft", "energy_above_hull_meV_per_atom": 0, "magnetic_order": "none"}, "notes_on_the_results": {"notes": ["The Born charges, as means over directions and each element's atoms, are 2.90 for Ba, 4.36 for Bi and −1.94 for O.", "The remaining notes are on the crystal's structure and ground state.", "Learned potentials relaxed some other structures of this formula and put them higher, and DFT didn't calculate them, so one may still be lower."]}, "run_times": {"this_property": ["r²SCAN DFPT Γ-point phonons, permittivity and Born charges with their ground state (9 atoms, 5×5×5 k-mesh, 6×6×6 k-mesh for the field's response in a reduced basis): 3.2 min on 16 vCPUs (Intel Xeon)."]}}